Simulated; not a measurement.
{"material": "amorphous SiO₂/largely crystalline HfO₂ with an oxide layer of 50% La and 50% Pr", "family": "dipole layers between amorphous silica and largely crystalline hafnia", "design": {"dopant": "Pr", "codopant": "La", "share": 50}, "added_cations_1e14_per_cm2": {"La": 3.63, "Pr": 3.63}, "method": "Learned potentials made this structure. NEP89 quenched the two films, and PET-MAD relaxed them, and then, with every mass set to 25 u, melted the middle of the stack at 5000 K, held it at 3200 K for 4.5 ps, cooled it to 1400 K in 9 ps and then to 100 K, and relaxed it. r²SCAN in our DFT code at 500 eV (PAW, Γ point, dipole correction) then relaxed it for up to 12 steps, towards 0.12 eV/Å. Atoms tagged 0 stayed where the potentials put them, and those tagged 2 moved as one body. The undoped stacks' and crystalline oxides' values were calculated beforehand in our DFT code, with the same PAW files. A threshold shift is the vacuum step of a blank, which is the same stack with a layer of HfO₂, less this stack's. The learned potential is poor for open 4f shells, so it melted La in place of Pr, and only the DFT relaxation tells the two apart. There Pr is trivalent, with its 4f electrons held in the core, so their levels are left out of the gap.", "check_against_measurements": "This method missed its check: for six elements, differences between mean shifts were 0.32 V off, where 0.25 was allowed and predicting no change gives 0.44. That supports a large change's direction, and not its size. The other quantities are unchecked. No measured shift was compared for Pr.", "limits": "There is no silicon channel, gate metal or fixed charge, and the layer was put at the interface by hand. The potentials have no explicit long-range electrostatics. PET-MAD's energies favour large dipoles more than r²SCAN's do, so it probably exaggerates differences between layers. The slab's free faces can set its gap. The melt's height is fixed by an assumed volume for each oxide, which the added thickness mostly repeats.", "note": "This is one small glass. Its step scatters from glass to glass by 0.6 to 1.2 V, depending on the layer, so only the mean of many is a prediction. A state's shares are as our DFT code divides it among the atoms, and another division would give other shares.", "caution": "Some of these results are doubtful; see the notes after them.", "zero_of_the_shifts": "The blank only adds HfO₂ to HfO₂, which should shift nothing, yet its vacuum step lies 0.26 ± 0.05 V from that of the stack with no layer, for an unknown cause. So the zero of these shifts is unsure by about that much, and those from the blank were mostly more negative than the measured ones.", "threshold_shift_of_all_cells_V": {"mean": -0.665, "standard_error": 0.074, "cells": 126, "mean_from_the_stack_with_no_layer": -0.4}, "r2SCAN": {"vacuum_step_hafnia_less_silica_eV": -0.599, "slab_gap_eV": 3.689, "highest_filled_state_shares": {"Si": 0.0, "O": 0.94, "Hf": 0.05, "Pr": 0.0, "La": 0.0}, "lowest_empty_state_shares": {"Si": 0.0, "O": 0.45, "Hf": 0.55, "Pr": 0.0, "La": 0.0}, "threshold_shift_V": -0.561, "largest_force_left_eV_per_angstrom": 0.064, "dopants": {"La": {"effective_coordination_number": 6.12, "oxygen_bond_angstrom": 2.486, "share_of_its_oxygens_on_Si": 0.43, "share_of_its_oxygens_on_Hf": 0.65}, "Pr": {"effective_coordination_number": 5.71, "oxygen_bond_angstrom": 2.437, "share_of_its_oxygens_on_Si": 0.23, "share_of_its_oxygens_on_Hf": 0.82}}, "Si_O_Si_bridges": 43, "oxygens_on_one_Si": 10, "O_O_bonds": 0}, "structure_from_the_learned_potentials": {"cell_angstrom": [10.5, 10.5, 30.0], "elements": "Si Si O O Si O Si O Si Si O O O O O O Si O O Si O O Si O O O O O Si O O O O Si O O Si Si O O Si O Si Si O O Si Si O O O O O O Si O O O O O O O Si O O Si O Si Si O O Si O O O O O O Hf O Hf O O O Hf O O O O O O O Hf O O Hf O O O Hf O Hf Hf Hf Hf O Hf O Hf Hf O Hf O O O O O Hf O O Hf Hf O O Hf Hf O O O O O O O O O Hf Hf O O O Hf O Hf Hf O O O Pr O O O O O La La O La Pr O Pr O Pr O La", "tags": "01010000111000011101111001001111111001100001110001010110001110011110111022211112211121111122122211112122122121122121211221212111121112221121111211111111111111111111", "positions_angstrom": [[4.026, 0.804, 6.216], [7.865, 4.088, 11.664], [7.85, 9.579, 5.37], [6.056, 7.588, 10.037], [6.425, 9.243, 6.127], [7.815, 1.216, 8.583], [9.622, 6.257, 6.045], [5.628, 2.714, 8.863], [5.057, 7.804, 11.352], [2.424, 2.532, 10.928], [1.521, 3.684, 11.585], [0.784, 2.546, 5.525], [5.471, 4.987, 5.576], [0.204, 5.222, 5.344], [9.85, 6.064, 7.664], [4.128, 7.287, 8.332], [6.91, 2.093, 9.603], [2.21, 9.354, 9.086], [6.724, 6.075, 7.637], [5.578, 6.6, 8.824], [10.356, 4.61, 9.868], [3.71, 3.336, 10.388], [0.117, 4.4, 11.461], [9.876, 7.841, 5.698], [8.093, 5.905, 5.535], [5.417, 9.366, 11.813], [2.8, 4.302, 5.464], [1.184, 4.244, 7.537], [9.186, 6.628, 12.321], [6.438, 1.081, 10.775], [1.615, 6.538, 9.032], [1.902, 1.724, 9.613], [9.391, 3.508, 12.047], [4.631, 3.924, 9.173], [5.311, 5.257, 9.742], [3.598, 0.368, 7.749], [8.024, 10.09, 8.493], [2.78, 7.772, 9.26], [9.557, 8.013, 11.601], [4.524, 2.376, 6.06], [1.084, 0.961, 5.828], [5.212, 10.276, 5.743], [9.383, 9.387, 5.939], [9.204, 9.546, 11.315], [8.109, 5.702, 11.517], [1.216, 2.734, 16.196], [1.238, 4.073, 5.925], [2.177, 0.593, 8.538], [4.113, 4.438, 7.717], [3.126, 5.73, 14.826], [6.049, 7.687, 5.729], [3.488, 7.713, 10.784], [2.629, 0.649, 5.347], [8.392, 9.549, 9.935], [6.459, 0.079, 12.027], [6.734, 9.429, 7.729], [9.28, 9.691, 7.545], [1.032, 0.646, 7.416], [7.644, 3.383, 10.221], [2.872, 0.471, 16.56], [1.939, 9.826, 13.291], [10.432, 10.447, 5.246], [4.257, 4.004, 6.159], [8.028, 10.071, 12.357], [8.748, 6.953, 13.814], [1.033, 0.465, 12.649], [0.055, 10.423, 11.396], [0.467, 5.274, 8.557], [2.074, 1.774, 17.175], [2.404, 7.754, 17.433], [4.63, 2.736, 15.288], [6.55, 6.152, 6.042], [5.489, 9.784, 23.942], [7.954, 8.364, 22.599], [2.939, 9.907, 24.055], [0.403, 6.103, 15.699], [8.899, 10.131, 20.722], [0.253, 1.298, 21.998], [10.065, 4.941, 20.083], [10.462, 9.935, 24.098], [9.79, 1.36, 23.745], [3.696, 9.3, 19.133], [0.156, 8.242, 22.058], [5.355, 7.9, 17.568], [9.557, 4.698, 23.612], [0.996, 6.515, 20.365], [9.66, 2.86, 19.873], [5.179, 4.936, 17.062], [8.718, 6.326, 20.756], [0.302, 4.606, 21.973], [3.05, 6.565, 23.983], [7.978, 4.512, 22.428], [7.075, 0.415, 17.225], [0.554, 3.024, 23.892], [8.423, 6.39, 24.073], [6.71, 9.969, 22.372], [9.004, 0.427, 18.107], [2.407, 1.403, 12.094], [5.378, 4.929, 21.951], [3.884, 9.126, 16.936], [5.518, 1.308, 22.136], [5.334, 8.108, 19.744], [4.194, 8.247, 23.493], [1.883, 3.02, 22.366], [9.046, 8.238, 20.147], [2.706, 8.274, 22.079], [1.595, 9.97, 22.449], [5.283, 3.356, 19.338], [4.245, 1.06, 23.746], [9.667, 9.216, 16.83], [0.057, 1.308, 13.576], [9.616, 8.039, 23.65], [0.363, 6.45, 23.954], [5.93, 9.935, 20.533], [2.784, 4.812, 22.138], [7.394, 8.145, 19.105], [5.771, 1.751, 24.754], [4.292, 4.786, 20.251], [8.374, 7.738, 16.509], [8.641, 2.97, 24.454], [6.92, 6.339, 22.555], [6.637, 6.269, 17.645], [8.029, 0.88, 23.024], [5.663, 10.055, 16.014], [4.313, 4.948, 23.647], [8.969, 5.848, 15.614], [5.41, 1.007, 18.122], [5.928, 6.047, 19.549], [2.858, 3.166, 20.485], [3.47, 3.024, 23.816], [0.433, 4.72, 18.343], [3.526, 6.714, 19.856], [8.344, 5.19, 17.539], [5.542, 6.776, 23.929], [2.724, 1.156, 22.224], [1.677, 6.474, 22.385], [10.241, 0.865, 19.894], [1.374, 9.975, 20.401], [6.002, 4.303, 24.434], [3.797, 8.718, 14.994], [5.219, 2.934, 17.243], [5.476, 7.876, 21.829], [1.981, 8.087, 19.362], [6.831, 2.817, 23.514], [5.355, 6.956, 12.68], [8.292, 10.292, 15.62], [6.71, 6.229, 15.427], [1.786, 7.664, 14.331], [3.226, 2.772, 17.755], [10.408, 8.463, 18.683], [7.202, 2.266, 16.635], [0.121, 5.805, 12.277], [6.898, 3.625, 12.829], [2.223, 5.096, 16.804], [3.89, 0.66, 14.329], [8.995, 3.897, 15.16], [8.42, 1.942, 14.109], [4.162, 1.226, 20.028], [1.048, 1.286, 18.342], [5.143, 4.953, 14.263], [0.567, 9.082, 15.617], [6.717, 8.43, 14.681], [6.107, 0.763, 13.422], [9.616, 3.018, 17.338]]}, "structure_after_r2SCAN": {"cell_angstrom": [10.5, 10.5, 30.0], "elements": "Si Si O O Si O Si O Si Si O O O O O O Si O O Si O O Si O O O O O Si O O O O Si O O Si Si O O Si O Si Si O O Si Si O O O O O O Si O O O O O O O Si O O Si O Si Si O O Si O O O O O O Hf O Hf O O O Hf O O O O O O O Hf O O Hf O O O Hf O Hf Hf Hf Hf O Hf O Hf Hf O Hf O O O O O Hf O O Hf Hf O O Hf Hf O O O O O O O O O Hf Hf O O O Hf O Hf Hf O O O Pr O O O O O La La O La Pr O Pr O Pr O La", "tags": "01010000111000011101111001001111111001100001110001010110001110011110111022211112211121111122122211112122122121122121211221212111121112221121111211111111111111111111", "positions_angstrom": [[4.026, 0.804, 6.216], [7.855, 4.111, 11.642], [7.85, 9.579, 5.37], [6.055, 7.579, 10.034], [6.425, 9.243, 6.127], [7.815, 1.216, 8.583], [9.622, 6.257, 6.045], [5.628, 2.714, 8.863], [5.054, 7.802, 11.345], [2.408, 2.51, 10.918], [1.517, 3.66, 11.592], [0.784, 2.546, 5.525], [5.471, 4.987, 5.576], [0.204, 5.222, 5.344], [9.85, 6.064, 7.664], [4.128, 7.277, 8.321], [6.913, 2.098, 9.6], [2.216, 9.352, 9.082], [6.724, 6.075, 7.637], [5.573, 6.594, 8.825], [10.376, 4.598, 9.866], [3.701, 3.316, 10.384], [0.116, 4.384, 11.462], [9.876, 7.841, 5.698], [8.093, 5.905, 5.535], [5.362, 9.386, 11.761], [2.8, 4.302, 5.464], [1.184, 4.244, 7.537], [9.2, 6.625, 12.288], [6.453, 1.083, 10.769], [1.615, 6.535, 9.023], [1.886, 1.742, 9.584], [9.37, 3.515, 12.04], [4.625, 3.916, 9.176], [5.296, 5.252, 9.742], [3.598, 0.368, 7.749], [8.024, 10.09, 8.493], [2.782, 7.764, 9.255], [9.594, 8.01, 11.585], [4.524, 2.376, 6.06], [1.084, 0.961, 5.828], [5.212, 10.276, 5.743], [9.383, 9.387, 5.939], [9.178, 9.523, 11.284], [8.135, 5.715, 11.456], [1.133, 2.628, 16.177], [1.238, 4.073, 5.925], [2.177, 0.593, 8.538], [4.113, 4.438, 7.717], [3.042, 5.656, 14.74], [6.049, 7.687, 5.729], [3.493, 7.683, 10.773], [2.629, 0.649, 5.347], [8.349, 9.497, 9.918], [6.436, 0.062, 12.007], [6.734, 9.429, 7.729], [9.28, 9.691, 7.545], [1.032, 0.646, 7.416], [7.646, 3.393, 10.204], [2.828, 0.388, 16.506], [1.851, 9.719, 13.17], [10.432, 10.447, 5.246], [4.257, 4.004, 6.159], [7.986, 10.0, 12.335], [8.733, 6.918, 13.78], [0.986, 0.412, 12.58], [-0.004, 10.448, 11.302], [0.467, 5.274, 8.557], [2.014, 1.668, 17.14], [2.398, 7.647, 17.398], [4.556, 2.672, 15.216], [6.55, 6.152, 6.042], [5.507, 9.642, 23.896], [7.973, 8.223, 22.554], [2.958, 9.766, 24.009], [0.342, 6.083, 15.666], [8.865, 9.996, 20.685], [0.257, 1.159, 21.952], [10.048, 4.816, 20.065], [10.481, 9.793, 24.052], [9.809, 1.219, 23.7], [3.668, 9.209, 19.103], [0.164, 8.097, 22.013], [5.354, 7.839, 17.533], [9.576, 4.556, 23.567], [0.966, 6.394, 20.315], [9.644, 2.733, 19.86], [5.13, 4.83, 16.963], [8.692, 6.192, 20.764], [0.324, 4.477, 21.934], [3.069, 6.423, 23.937], [7.997, 4.371, 22.383], [7.023, 0.324, 17.139], [0.573, 2.882, 23.846], [8.442, 6.249, 24.027], [6.729, 9.827, 22.326], [8.931, 0.351, 18.067], [2.376, 1.353, 12.054], [5.392, 4.787, 21.891], [3.866, 9.059, 16.912], [5.537, 1.167, 22.091], [5.308, 7.993, 19.705], [4.212, 8.105, 23.448], [1.902, 2.878, 22.32], [9.038, 8.099, 20.135], [2.725, 8.132, 22.034], [1.614, 9.829, 22.403], [5.269, 3.221, 19.271], [4.264, 0.919, 23.7], [9.612, 9.138, 16.812], [0.024, 1.255, 13.517], [9.634, 7.898, 23.604], [0.382, 6.308, 23.908], [5.914, 9.804, 20.49], [2.803, 4.67, 22.093], [7.381, 7.978, 19.107], [5.79, 1.609, 24.708], [4.291, 4.663, 20.201], [8.308, 7.668, 16.459], [8.66, 2.828, 24.408], [6.938, 6.197, 22.51], [6.596, 6.185, 17.583], [8.048, 0.739, 22.978], [5.611, 9.966, 15.913], [4.332, 4.806, 23.602], [8.924, 5.765, 15.576], [5.339, 0.87, 18.018], [5.876, 5.905, 19.464], [2.864, 3.02, 20.45], [3.488, 2.883, 23.771], [0.377, 4.602, 18.308], [3.506, 6.605, 19.842], [8.302, 5.109, 17.486], [5.561, 6.635, 23.884], [2.742, 1.014, 22.179], [1.696, 6.333, 22.339], [10.214, 0.732, 19.866], [1.35, 9.838, 20.364], [6.02, 4.162, 24.388], [3.702, 8.659, 14.969], [5.149, 2.83, 17.174], [5.49, 7.739, 21.784], [1.96, 7.972, 19.314], [6.85, 2.676, 23.469], [5.39, 6.981, 12.683], [8.25, 10.212, 15.554], [6.69, 6.138, 15.379], [1.722, 7.614, 14.321], [3.169, 2.67, 17.716], [10.367, 8.363, 18.644], [7.138, 2.178, 16.568], [0.133, 5.796, 12.271], [6.862, 3.685, 12.799], [2.15, 4.977, 16.705], [3.849, 0.542, 14.28], [8.976, 3.826, 15.127], [8.386, 1.894, 14.08], [4.21, 1.106, 20.0], [1.0, 1.151, 18.304], [5.11, 4.876, 14.278], [0.528, 9.064, 15.631], [6.733, 8.344, 14.616], [6.086, 0.765, 13.388], [9.544, 2.911, 17.345]]}, "notes_on_the_results": {"known_limit": "Where our DFT code holds a lanthanide's 4f shell in the core, it uses pslibrary's PAW files with an added f projector. That projector was set by agreement with VASP, so a repeat in VASP isn't wholly independent. "}, "run_times": ["melt and quench of 2 cells with the learned potential PET-MAD, 64 runs (164 atoms): 2,612 to 6,873 s each on 4 vCPUs (AMD EPYC, Intel Xeon).", "r²SCAN relaxation in our DFT code, 126 runs (164 atoms): 172 to 1,145 s each on 16 vCPUs (AMD EPYC, Intel Xeon).", "HSE06 single point in our DFT code, 4 runs (164 atoms): 485 to 807 s each on 16 vCPUs (AMD EPYC, Intel Xeon)."]}